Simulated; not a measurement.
{"material": "amorphous Si₆₄H₂₇N₉ at 2.388 g/cm³", "nominal_atomic_percent": {"H": 27.0, "N": 9.0, "Si": 64.0}, "how_its_cells_were_made": "Learned potentials (NEPs) cooled 6 melts of about 122 atoms (starting temperature 2600 to 2900 K) at 5.7 to 26 K/ps, at the stated density. Of several coolings of each, the amorphous one of lowest energy was annealed by the learned potential PET-MAD. The amorphous ones were 6 from NEP89. VASP, in r²SCAN+rVV10 without spin, then relaxed each glass's atoms at 0 K. Springs hindered gas molecules from forming while it was hot. The density is an input. So fast a quench leaves far more dangling bonds than a real film has, and the composition may really crystallise or unmix.", "cell": "Number 2 of 6. One cell's values scatter about the glass's.", "atoms_in_the_cell": {"H": 33, "N": 11, "Si": 78}, "structure": {"method": "A learned potential's quench, last relaxed in r²SCAN+rVV10 by our DFT code.", "cubic_cell_side_angstrom": 11.825, "positions_angstrom": {"H": [[8.92, 4.88, 0.51], [0.79, 2.32, 3.53], [9.79, 3.88, 10.06], [3.65, 2.62, 1.98], [8.33, 4.65, 6.32], [3.86, 2.09, 5.72], [6.56, 0.56, 6.96], [8.97, 2.29, 11.56], [11.24, 4.88, 7.82], [0.6, 3.8, 5.0], [9.12, 7.94, 7.78], [4.42, 5.36, 1.21], [5.83, 0.65, 9.06], [1.89, 2.19, 5.88], [11.33, 2.48, 6.72], [11.45, 0.29, 7.81], [8.01, 2.94, 1.51], [10.41, 1.91, 8.58], [11.67, 1.01, 10.9], [1.64, 4.17, 6.63], [0.69, 1.75, 8.35], [8.75, 0.37, 7.5], [11.47, 5.17, 3.6], [8.43, 0.52, 0.02], [6.17, 5.26, 9.92], [9.67, 1.16, 5.98], [9.35, 4.92, 8.54], [8.8, 6.17, 10.14], [10.19, 7.55, 3.43], [1.67, 11.08, 0.84], [7.06, 4.48, 8.29], [2.41, 3.54, 4.43], [8.22, 10.09, 8.19]], "N": [[5.69, 2.75, 10.61], [5.6, 2.81, 7.73], [9.23, 8.75, 10.2], [9.9, 3.42, 4.77], [11.06, 5.05, 6.84], [7.98, 2.1, 9.23], [6.73, 7.55, 10.81], [4.75, 1.77, 5.37], [7.38, 2.41, 5.38], [7.11, 10.72, 10.38], [9.7, 11.53, 9.76]], "Si": [[6.61, 11.42, 3.63], [1.59, 2.4, 9.36], [0.15, 4.98, 2.21], [1.76, 0.72, 5.68], [6.89, 3.64, 4.19], [5.71, 1.59, 0.12], [2.99, 4.86, 4.1], [4.84, 1.17, 3.74], [9.42, 11.54, 1.06], [8.42, 7.39, 10.9], [6.52, 4.26, 10.96], [3.49, 5.99, 10.45], [10.83, 8.27, 9.67], [2.65, 2.31, 0.89], [5.83, 2.68, 2.28], [11.49, 6.13, 10.42], [2.65, 7.7, 1.83], [1.6, 6.17, 9.15], [3.66, 0.56, 11.62], [4.56, 8.45, 2.95], [11.17, 3.19, 0.95], [11.56, 11.53, 6.45], [1.59, 8.86, 4.7], [0.37, 9.62, 11.03], [1.94, 6.65, 5.33], [8.61, 9.45, 1.86], [3.71, 7.56, 6.81], [4.46, 10.25, 0.32], [7.69, 7.42, 7.6], [3.02, 11.26, 7.21], [11.45, 6.57, 6.14], [9.23, 1.04, 8.72], [10.89, 8.54, 7.34], [7.59, 7.9, 5.34], [11.24, 3.65, 5.84], [6.23, 9.88, 1.86], [3.63, 9.88, 4.42], [5.94, 7.89, 0.5], [9.62, 6.81, 4.59], [8.56, 10.23, 9.62], [2.31, 4.18, 7.96], [7.09, 10.18, 5.61], [6.12, 1.85, 6.38], [1.16, 9.73, 6.81], [2.84, 0.06, 3.69], [4.73, 6.26, 8.51], [11.22, 6.65, 0.89], [2.38, 5.42, 1.95], [9.0, 7.26, 1.28], [5.85, 6.93, 4.19], [8.99, 1.98, 4.95], [9.68, 10.25, 3.76], [4.74, 9.77, 6.45], [5.11, 4.89, 5.06], [8.78, 0.5, 3.16], [2.38, 4.34, 11.66], [7.02, 11.51, 0.1], [6.09, 7.97, 9.24], [0.7, 1.85, 2.12], [9.01, 4.64, 3.84], [0.03, 9.75, 3.2], [5.48, 10.16, 9.96], [2.11, 8.22, 8.31], [9.14, 3.92, 1.63], [4.68, 4.26, 7.36], [0.53, 8.57, 1.3], [3.65, 8.01, 11.64], [2.51, 9.5, 10.16], [10.9, 11.58, 11.02], [6.98, 6.49, 2.16], [9.56, 10.19, 6.07], [0.26, 3.82, 10.69], [8.19, 5.18, 7.69], [6.25, 2.05, 9.14], [3.58, 11.47, 9.46], [5.8, 4.77, 1.26], [1.16, 11.46, 2.18], [8.54, 3.21, 10.46]]}}, "density": {"method": "It's an input.", "g_per_cm3": 2.39}, "pressure": {"method": "The static pressure at that density, in r²SCAN+rVV10 by our DFT code.", "known_error": "It was within 1.5 GPa of VASP's in 19 films. It depends on the quench, and isn't a prediction of a deposited film's stress.", "gpa": 5.6}, "thermal_conductivity": {"method": "Calculated by the harmonic theory of Allen and Feldman, in r²SCAN+rVV10 without spin, by our plane-wave PAW DFT code. That relaxed the cell's atoms again at its volume, to 0.003 eV/Å, and found its force constants by perturbation theory, at 500 eV and the k-point (¼, ¼, ¼). They were interpolated to 4×4×4 wavevectors. The long-ranged forces of the Born charges are left out in this cell, where the filled and empty levels at that k-point, which may be a defect's, lie within 0.5 eV, and the levels there are smeared by 0.05 eV. A mode's diffusivity sums its couplings to the others by the heat flux, and we gave that sum's delta function a Gaussian's standard deviation of 1.2 meV, which is four spacings of the lower half of the modes. The modes have Bose–Einstein statistics, and the structure is frozen at every temperature. Anharmonicity, the long free paths of sound waves, any electrons' heat and a film's interfaces are left out.", "known_error": "It failed its check, and can read far too low. For 17 films of silicon nitride, silicon and carbon at room temperature, it gave a median 0.7 of the measured value, and 0.4 to 1.0 for eight in ten. It told them apart no better than one constant does. Hydrogenated silicon came out at a third of the measured value, and a bulk diamond-like carbon at under a tenth. Three carbon films read 0.8 to 1.5 at room temperature, and 0.4 to 0.9 at 100 K.", "cautions": ["Some of these results are doubtful; see the notes after them."], "at_300_k_w_per_m_k": 0.612, "along_x_y_and_z_at_300_k_w_per_m_k": [0.597, 0.62, 0.619], "by_temperature_w_per_m_k": {"100 K": 0.359, "150 K": 0.472, "200 K": 0.54, "250 K": 0.584, "300 K": 0.612, "400 K": 0.644, "500 K": 0.661, "600 K": 0.671}, "notes_on_the_results": {"cautions": ["In this cell, halving or doubling the Gaussian changes the value at 100 K by 12%."]}}, "run_times": ["r²SCAN+rVV10 relaxation, perturbation theory and Allen–Feldman sums in our DFT code (122 atoms): 1,390 s on 16 vCPUs (AMD EPYC)."]}